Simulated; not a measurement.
{"formula": "LiTlTcF6", "space_group": "P-31c", "property": "magnetic ordering temperature, exchange couplings and magnons", "method": {"name": "r²SCAN fit to collinear orders' energies, with a classical Monte Carlo", "program": "The DFT code and UppASD 6.0.2", "known_error": "On insulators in our tests, it came within a quarter of the measured ordering temperature for 8 of 17, and was mostly too high."}, "notes": ["These values belong to the calculated collinear order, which may well not be the real one, and another order would have others.", "The couplings are from the energies of collinear orders, with the relaxed crystal held. 10 runs were made, in cells of up to 36 atoms. The k-meshes have 15 to 48 points.", "The Curie–Weiss temperature is much rougher than an ordering temperature, and can have the wrong sign where couplings compete.", "A coupling's neighbours are the number of such pairs that an atom of its first site has, on average.", "With the same couplings, quantum spins S would have mean-field and Curie–Weiss temperatures (S + 1)/S times as large as these classical ones.", "The values leave out spin–orbit coupling.", "The remaining notes are on the crystal's structure and ground state.", "r²SCAN can choose the wrong magnetic order, or give one to a crystal that really has none."], "caution": "Some of these results are doubtful; see the notes after them.", "values": {"neel_temperature_K": 1.2, "mean_field_temperature_K": 1.4, "curie_weiss_temperature_K": -1.6, "model_keeps_the_order": true, "magnon_bandwidth_meV": 0.26, "mean_spins_with_what_they_induce_μB": {"Tc": 3.0}, "chief_couplings": [{"pair": "Tc–Tc", "distance_Å": 5.26, "neighbours": 6, "spins": "parallel", "J_meV": 0.0}, {"pair": "Tc–Tc", "distance_Å": 6.85, "neighbours": 6, "spins": "opposed", "J_meV": -0.03}, {"pair": "Tc–Tc", "distance_Å": 8.64, "neighbours": 6, "spins": "opposed", "J_meV": -0.04}]}, "structure": {"cell": {"a": 5.264, "c": 12.287}, "sites": [["Li", "2c", "1/3", "2/3", 0.25], ["Tl", "2b", 0, 0, 0], ["Tc", "2d", "2/3", "1/3", 0.25], ["F", "12i", 0.014, 0.3747, 0.6616]], "relaxed_in": "r²SCAN", "starting_structure": "a calculated one from the Alexandria database"}, "ground_state": {"method": "r²SCAN", "program": "dft", "energy_above_hull_meV_per_atom": 27, "magnetic_order": "antiferromagnetic", "kind_of_order_is_decided_in_this_method": false}, "notes_on_the_results": {"notes": ["They are fitted to E = −Σ J e·e over pairs of unit vectors, so a positive J favours parallel spins. There are 3 couplings, out to 8.6 Å, which take in those of longer bonds. The fit misses the energies by 0.00 meV per spin, where those energies span 0.39 meV per spin.", "All of one atom's couplings add up to: Tc +0.37 meV. In such a sum each counts as positive where it favours this order. In the model, parallel spins lie 0.39 meV per spin above this order, with the structure held.", "In the model this order is stable against every small turn, so no spiral, canting or other order lies lower.", "The order's stiffness depends on distant couplings, which stand in for all longer ones, so the Monte Carlo's figure is rough.", "The magnons are from linear spin-wave theory without anisotropy, and long waves travel at 0.24 km/s in the fastest direction and 0.14 in the slowest. But the long waves depend too much on distant couplings for that to be given as a value.", "The remaining notes are on the crystal's structure and ground state.", "The magnetic order is undecided, since the lowest states are too close to rank with confidence.", "The gap depends on the order: in r²SCAN and on the same k-points, another state, with a net moment of 3.0 μB per formula unit, has a gap that is 0.16 eV narrower.", "Without a U, the gap in r²SCAN of a compound with moments on an open d shell can be several times too narrow."]}, "run_times": {"this_property": ["r²SCAN single point, 2 runs (18 atoms, 48 k-points, spin-polarised): 16 to 23 s each on 4 vCPUs (Intel Xeon).", "r²SCAN single point, 8 runs (36 atoms, spin-polarised): from 6 s (15 k-points) to 19 s (20 k-points) on 16 vCPUs, summing to 92 s.", "UppASD, classical Heisenberg Monte Carlo temperature scan with the model's ground state and spin waves (2 spins and 18 couplings per cell, supercells of some thousands of spins): 22 s on 16 vCPUs (AMD EPYC).", "Together these used 33 vCPU-minutes."]}}